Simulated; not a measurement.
{"formula": "BaTa2O3(AsO4)2", "space_group": "R-3m", "property": "lattice thermal conductivity", "of": {"temperature_K": 300}, "method": {"name": "harmonic phonons by finite displacements in r²SCAN", "program": "Our DFT code for the forces and phonopy 4.13 for the interpolation, with our own scripts for the force constants and sums", "known_error": "In our tests of r²SCAN, 11 of 136 crystals with a measured structure had an imaginary mode, and in 7 crystals whose lowest mode was at 20i to 73i cm⁻¹, VASP's lay within 9 cm⁻¹ of it."}, "notes": ["Wavevectors q are in the reciprocal axes of the conventional cell.", "The values leave out spin–orbit coupling.", "The remaining notes are on the crystal's structure and ground state.", "In a wide-gap oxide of Ti, V, Nb, Ta, Mo or W, the gap in r²SCAN is typically 0 to 15% below the measured edge of absorption, by our tests."], "caution": "Some of these results are doubtful; see the notes after them.", "structure": {"cell": {"a": 5.456, "c": 28.942}, "sites": [["Ba", "3a", 0, 0, 0], ["Ta", "6c", 0, 0, 0.1305], ["As", "6c", 0, 0, 0.398], ["O", "6c", 0, 0, 0.341], ["O", "9d", 0.5, 0, 0.5], ["O", "18h", 0.1648, 0.8352, 0.0845]], "relaxed_in": "r²SCAN", "starting_structure": "a calculated one, made by putting other elements into a structure from the Materials Project or the Crystallography Open Database and relaxing it with the learned potential PET-OMat"}, "values": {"conductivity_W_per_m_K": null}, "ground_state": {"method": "r²SCAN", "program": "our DFT code", "energy_above_hull_meV_per_atom": 13, "magnetic_order": "none"}, "notes_on_the_results": {"notes": ["No conductivity was calculated, since the Boltzmann equation needs every phonon to be real.", "There are imaginary modes at 4 of the 4 wavevectors that were calculated. The lowest calculated mode is 81i cm⁻¹ at q = (0, 0, 3/2). It has 100% of its kinetic energy on O, and moves the atoms mostly perpendicular to c. O moves furthest. So the crystal would distort at 0 K, unless zero-point motion prevents it. Heat can make such a structure stable, which harmonic phonons can't show.", "The remaining notes are on the crystal's structure and ground state.", "The crystal lies 13 meV per atom above another structure of this formula, one from our own calculations in space group R-3c."]}, "run_times": {"this_property": ["Our DFT code, r²SCAN single point (16 atoms, 128 k-points): 12 s on 4 vCPUs (AMD EPYC).", "Our DFT code, r²SCAN single point, 54 runs: from 10 s (16 atoms, 128 k-points) to 35 s (32 atoms, 64 k-points) on 16 vCPUs (AMD EPYC), summing to 20 min.", "Our DFT code, r²SCAN DFPT permittivity and Born charges with their ground state (16 atoms, 49 k-points, further k-points of its own for the field's response): 10 s on 16 vCPUs (AMD EPYC).", "phonopy, phonon spectrum and thermal properties from given force constants (16 atoms): 4 s on 4 vCPUs (AMD EPYC).", "phonopy, phonon density of states from given force constants (16 atoms): 3 s on 4 vCPUs (AMD EPYC).", "Together these used 5.4 vCPU-hours."]}}